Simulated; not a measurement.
{"series": "MoO2(acac)2* → MoO2(acac)* + acac* (acac is acetylacetonate, C5H7O2) on Mo(321)", "what_changes": "the layer that covers the face", "about": "These values are gathered from the members' own records, and the series may have further members that aren't given here. A pair of members is compared in the methods that have both. The methods disagree on it if two put it in opposite orders, each by more than any stated margin, and it's otherwise too close to tell if one is within that margin. Signs are counted likewise. A percentage is null where the mean size is within the margin. Agreement between methods doesn't show that they're right.", "quantities": [{"quantity": "the top above the free molecule, in eV", "methods_and_checks": ["Plane-wave PAW DFT. rev-vdW-DF2 made the structures and vibrations, from starts that learned potentials proposed, and r²SCAN+rVV10, optB88-vdW and RPBE are single points on those structures. optB88-vdW is close kin to rev-vdW-DF2, so their agreement shows little. RPBE has no dispersion, so it binds large fragments too weakly, to the slab and to each other. A star marks what is adsorbed. Energies are electronic, with no zero-point energy unless they say so. PET-MAD ran with D3 dispersion. A covered cell keeps its whole layer, and no barrier to getting through that is counted. Against 15 barriers of small molecules on Ru, Rh, Ir and NiAl, derived from measurements (three are those of functionals that match molecular beams, one of them RPBE), the mean absolute error was 0.41 eV (46% of the mean size) in rev-vdW-DF2, 0.50 (55%) in r²SCAN+rVV10, 0.35 (39%) in optB88-vdW and 0.16 (18%) in RPBE. On average rev-vdW-DF2 put the 7 from the gas 0.56 eV (77%) too low, the 5 splittings on the surface 0.29 eV (31%) too low and the 3 recombinations 0.28 eV (22%) too high. In rev-vdW-DF2, 29 differences between them of over 0.2 eV (0.87 on average) were 58% off, and 86% had the right sign. So rev-vdW-DF2 missed our pass mark (0.2 eV and 25%, with differences under 50% off and 85% right in sign). RPBE met it. Trends between faces are barely tested. No measured case had a halogen, a precursor or a large ligand, or was on Mo or a silicide. That check is of clean faces. Among spectators only two values were checked, water's binding among O on Ru and CO's barrier to burning among O on Rh (with 0.44 of a layer, against the measured 0.5), and the mean absolute error was 0.18 eV (20% of the mean size) in rev-vdW-DF2, 0.33 (37%) in r²SCAN+rVV10, 0.18 (21%) in optB88-vdW and 0.27 (30%) in RPBE. These are too few for a pass."], "members": [{"member": "acac*, 2 in the cell, or 1.2 a nm² (acac is acetylacetonate, C5H7O2)", "note": "The reactants are still whole on both sides of this saddle, so it only changes how they're bound. Its own record lists doubts.", "rev-vdW-DF2": -5.29, "r²SCAN+rVV10": -5.98, "optB88-vdW": -5.75, "RPBE": -2.46}, {"member": "Al*, 9 in the cell, or 5.4 a nm²", "note": "Its own record lists doubts.", "rev-vdW-DF2": -5.05, "r²SCAN+rVV10": -5.5, "optB88-vdW": -5.28, "RPBE": -2.04}, {"member": "CH3*, 9 in the cell, or 5.4 a nm²", "note": "The reactants are still whole on both sides of this saddle, so it only changes how they're bound. Its own record lists doubts. ", "r²SCAN+rVV10": -4.05, "optB88-vdW": -3.58, "RPBE": 0.99}, {"member": "CO*, 9 in the cell, or 5.4 a nm²", "note": "The reactants are still whole on both sides of this saddle, so it only changes how they're bound. Its own record lists doubts. ", "rev-vdW-DF2": -4.2, "r²SCAN+rVV10": -4.79, "optB88-vdW": -4.3, "RPBE": -0.33}, {"member": "Si*, 9 in the cell, or 5.4 a nm²", "note": "The reactants are still whole on both sides of this saddle, so it only changes how they're bound. Its own record lists doubts.", "rev-vdW-DF2": -3.58, "r²SCAN+rVV10": -4.06, "optB88-vdW": -3.67, "RPBE": -0.72}, {"member": "H*, 13 in the cell, or 7.8 a nm²", "note": "On the lowest proposed path DFT found no saddle, and its start relaxed straight to the products. Its own record lists doubts.", "rev-vdW-DF2": -6.53, "r²SCAN+rVV10": -7.26, "optB88-vdW": -6.51, "RPBE": -3.33}, {"member": "O*, 13 in the cell, or 7.8 a nm²", "note": "The reactants are still whole on both sides of this saddle, so it only changes how they're bound. Its own record lists doubts.", "rev-vdW-DF2": -2.64, "r²SCAN+rVV10": -3.19, "optB88-vdW": -2.81, "RPBE": 0.39}, {"member": "NH*, 15 in the cell, or 9.0 a nm²", "note": "On the lowest proposed path DFT couldn't converge this step's saddle, so the barrier is only an estimate, which may be too high or too low. Its own record lists doubts. ", "rev-vdW-DF2": -3.26, "r²SCAN+rVV10": -3.84, "optB88-vdW": -3.27, "RPBE": 0.3}, {"member": "B*, 27 in the cell, or 16.2 a nm²", "note": "Its own record lists doubts.", "rev-vdW-DF2": -2.74, "r²SCAN+rVV10": -2.92, "optB88-vdW": -2.85, "RPBE": 0.38}]}]}